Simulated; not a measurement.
{"formula": "Na4MnCl6F", "space_group": "I-4m2", "property": "relaxed structure and formation energy", "method": {"name": "r²SCAN+U+rVV10 (U = 1.7 eV on Mn)", "program": "dft", "known_error": "On oxides and halides with a U in our tests, it missed measured formation enthalpies by 0.03 eV per atom and volumes by 2% on average. Its competing phases and elements may have used any of our builds. Put on one zero, their energies agreed within 0.13 meV per atom in nine of ten, but about one magnetic run in fifty ended in another state."}, "notes": ["A learned potential took the relaxation's first steps, and DFT finished it. No distortion of lower symmetry was looked for, except any that an order of spins or orbitals brings, so the crystal may be unstable against one.", "The hull is built from a list of measured and predicted phases of these elements, in the same method. Most of those were relaxed by a learned potential and then loosely by DFT, which in a few left the potential's cell as it was.", "The energies of the metals with a U, and of O₂, F₂ and Cl₂, each have a shift that is fitted to measured formation enthalpies.", "In our tests on fluorides of Cr and Co, the method favoured the metal's higher valence by about 0.2 eV per metal atom, which bears on the energy above the hull.", "A label such as Cl1 counts that element's sites, in the structure's order.", "The formation energy is relative to bcc Na, Mn's fitted energy, Cl₂'s fitted energy and F₂'s fitted energy.", "Our list of phases has no other structure of this formula, so none was compared.", "Its gap is called direct or indirect in the zone of the magnetic cell, which is twice as large as the crystal's primitive cell and folds its bands.", "In our tests on five chlorides and bromides, the gap in r²SCAN with a U was up to 1.5 eV too narrow. We have tested no fluoride, whose gap may be several eV too narrow.", "r²SCAN+U+rVV10 can choose the wrong magnetic order, or give one to a crystal that really has none.", "With a U, an order of the d orbitals can distort a crystal far more than it really does."], "caution": "Some of these results are doubtful; see the notes after them.", "structure": {"cell": {"a": 8.695, "c": 7.705}, "sites": [["Na", "8i", 0.2964, 0, 0.5935], ["Mn", "2a", 0, 0, 0], ["Cl", "4e", 0, 0, 0.297], ["Cl", "8g", 0.2007, 0.2007, 0], ["F", "2c", 0, 0.5, 0.25]], "relaxed_in": "r²SCAN+U+rVV10 (U = 1.7 eV on Mn)", "before_relaxation": {"source": "a calculated one, made by putting other elements into a structure from the Materials Project or the Crystallography Open Database and relaxing it with the learned potential PET-OMat", "space_group": "F-43m", "cell": {"a": 11.178}, "sites": [["Na", "16e", 0.3619, 0.3619, 0.3619], ["Mn", "4a", 0, 0, 0], ["Cl", "24f", 0.2163, 0, 0], ["F", "4c", 0.25, 0.25, 0.25]]}}, "values": {"formation_energy_eV_per_atom": -1.857, "energy_above_hull_meV_per_atom": 128, "band_gap_eV": 0.57, "gap_is_direct": false, "least_direct_gap_eV": 0.6, "density_g_per_cm3": 2.16, "volume_Å3_per_atom": 24.27, "magnetic_order": "antiferromagnetic", "kind_of_order_is_decided_in_this_method": true, "net_moment_μB_per_formula_unit": 0.0, "dimensions_of_bonding": 3, "is_polar": false, "nearest_neighbours_Å": {"Na–F": 2.14, "Mn–Cl": 2.29}, "neighbours": {"Na": "1 F at 2.14 Å and 3 Cl (2 at 2.70 and 1 at 2.71 Å) [NaFCl₃, with angles of 95, 98, 128 and 149°; 1 more Cl at 3.44 Å]", "Mn": "6 Cl (2 at 2.29 and 4 at 2.47 Å) [MnCl₆ octahedron]", "Cl1": "1 Mn at 2.29 Å and 2 Na at 2.71 Å", "Cl2": "1 Mn at 2.47 Å and 2 Na at 2.70 Å", "F": "4 Na at 2.14 Å"}, "shortest_distances_of_other_pairs_Å": {"Na–Na": 3.48}, "lowest_mixture_of_other_formulas": [{"formula": "Na6MnCl8", "space_group": "Fm-3m", "share_of_atoms": 0.469, "formation_energy_eV_per_atom": -2.003, "structure_is_from": "the Materials Project"}, {"formula": "Na2MnCl6", "space_group": "P2_1/c", "share_of_atoms": 0.281, "formation_energy_eV_per_atom": -1.496, "structure_is_from": "Alexandria"}, {"formula": "NaCl", "space_group": "Fm-3m", "share_of_atoms": 0.125, "formation_energy_eV_per_atom": -2.091, "structure_is_from": "the Materials Project"}, {"formula": "NaMnF4", "space_group": "P2_1/c", "share_of_atoms": 0.125, "formation_energy_eV_per_atom": -2.914, "structure_is_from": "the Materials Project"}], "energy_above_that_mixture_meV_per_atom": 128}, "notes_on_the_results": {"notes": ["The crystal's relaxation began in space group F-43m with 12 atoms in the primitive cell, and didn't keep that symmetry.", "Through its 3 Cl and 1 F, Na shares corners with 6 Na (Na–F/Cl–Na 93 to 144°) and 3 Mn. Through its 6 Cl, Mn shares corners with 12 Na.", "Occupations of the d shells' natural orbitals, out of 1 for each spin, with U = 1.7 eV on Mn: Mn, majority 1.00 × 3, 0.99, 0.60 and minority 0.23, 0.16, 0.06 × 2, 0.04.", "The electrons with a U may settle in several states, and this is the lowest that a search found in this cell. The orbitals with a U have less symmetry than the starting structure, and the atoms were free to follow."]}, "run_times": {"relaxation_and_ground_state": ["r²SCAN+U+rVV10 single point, 7 runs (12 atoms, spin-polarised): from 51 s to 70 s (both of those: 3×3×3 k-mesh) on 4 vCPUs (Intel Xeon), summing to 7.3 min.", "r²SCAN+U+rVV10 single point, 2 runs (24 atoms, 32 k-points, spin-polarised, light settings): 17 to 41 s each on 16 vCPUs.", "r²SCAN+U+rVV10 search for the lowest filling of the orbitals, 3 runs (spin-polarised, light settings): from 22 s (24 atoms, 4 k-points) to 2.2 min (12 atoms, 2×2×2 k-mesh) on 4 vCPUs (Intel Xeon), summing to 3.1 min.", "r²SCAN+U+rVV10 relaxation, 5 runs (12 atoms, spin-polarised): from 7 s (75 k-points, 2 steps) to 44 s (5×5×5 k-mesh, 15 steps) on 16 vCPUs, summing to 98 s.", "r²SCAN+U+rVV10 single point, 3 runs (12 atoms, spin-polarised): from 15 s to 26 s (both of those: 32 k-points) on 4 vCPUs (Intel Xeon), summing to 60 s.", "r²SCAN+U+rVV10 single point, 8 runs (spin-polarised): from 10 s (24 atoms, 32 k-points, light settings) to 2.2 min (24 atoms, 180 k-points) on 16 vCPUs, summing to 4.3 min.", "r²SCAN+U+rVV10 single point with band energies, 2 runs (24 atoms, 180 k-points, spin-polarised): 70 s (bands at 21 k-points) and 2.9 min (bands at 76 k-points) on 16 vCPUs (Intel Xeon).", "Together these used 3.7 vCPU-hours."]}}